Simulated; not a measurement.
{"formula": "Y6Pt5Ag", "space_group": "Immm", "property": "orbital make-up of the electronic states", "method": {"name": "r²SCAN, with Löwdin's projections of the states", "program": "our DFT code", "known_error": "In our tests on 61 crystals, our DFT code and VASP agreed within 0.05 eV on a centre and 1 point on a share nine times in ten, but another choice of orbitals often changes a share by 10 to 60% of itself, and typically moves a centre by 0.1 eV, or by 0.3 for an early metal's d and 0.7 for a metal's p."}, "notes": ["Our DFT code projects the states on free atoms' orbitals, made orthogonal by Löwdin's method, and our own script averages over energy, so counts and shares are approximate.", "A shell's centre is the mean energy of the middle 80% of its filled states, over all its element's atoms, and its marks are the means around their 10% and 90% points. Its count includes its share of the bonds, so a formally empty shell has one too.", "Energies are from the Fermi level, and states are counted down to −12 eV, or −17 for Y 4d. A shell may have gaps between its marks, so its centre is a mean and needn't be a level. Weight in a distant band can pull a mark far out, and the centre too.", "Densities of states are of both spins, and are converged to about 5%, except beside narrow peaks and in dips. Those at the Fermi level are averaged over about 0.1 eV, so beside a steep edge they take in its tail.", "The rest of the states lies in shells that aren't named, such as most elements' outer s, or in no orbital, as between the atoms. Most metals' empty p shells aren't projected on, so their neighbours' counts and shares take in part of that weight.", "The d shell of Y is wide enough to take in part of the neighbours' states, so its weight in the filled states and at the Fermi level can be too high.", "These states are calculated without spin–orbit coupling, which would split Pt 5d."], "structure": {"cell": {"a": 4.934, "b": 7.022, "c": 14.863}, "sites": [["Y", "4g", 0, 0.2413, 0], ["Y", "8l", 0, 0.2541, 0.3303], ["Pt", "2b", 0, 0.5, 0.5], ["Pt", "4i", 0, 0, 0.1705], ["Pt", "4j", 0.5, 0, 0.3421], ["Ag", "2c", 0.5, 0.5, 0]], "relaxed_in": "r²SCAN", "starting_structure": "a calculated one from the Alexandria database"}, "values": {"filled_shells": {"Y 4d": {"electrons_per_atom": 2.1, "centre_eV": -2.89, "lower_mark_eV": -5.1, "upper_mark_eV": -0.4}, "Pt 5d": {"electrons_per_atom": 9.0, "centre_eV": -3.49, "lower_mark_eV": -4.4, "upper_mark_eV": -2.4}, "Ag 4d": {"electrons_per_atom": 9.7, "centre_eV": -5.52, "lower_mark_eV": -5.8, "upper_mark_eV": -4.5}}, "states_at_the_fermi_level_per_eV_per_atom": 0.58, "mean_states_per_eV_per_atom_in_ranges_from_the_fermi_level": {"−1.5 to 0 eV": 0.39, "−0.3 to 0 eV": 0.53, "0 to 0.3 eV": 0.59, "0 to 1.5 eV": 0.78}, "shares_at_the_fermi_level_percent": {"Y 4d": 54, "Pt 5d": 16, "Ag 4d": 1, "the rest": 29}, "states_at_the_fermi_level_per_eV_per_atom_of_its_element": {"Y 4d": 0.63, "Pt 5d": 0.22, "Ag 4d": 0.068}}, "ground_state": {"method": "r²SCAN", "program": "our DFT code", "energy_above_hull_meV_per_atom": 59, "magnetic_order": "none"}, "notes_on_the_results": {"notes": ["Within 1.5 eV of the Fermi level the density of states, per eV and atom and averaged over about 0.1 eV, is highest (1.26) at the upper end of that range. Within 1.5 eV of the Fermi level it is lowest (0.22) at −1.40 eV."]}, "run_times": {"this_property": ["Our DFT code, r²SCAN single point with density of states (12 atoms, 8×8×8 k-mesh, 14×14×14 k-mesh for the density of states): 46 s on 16 vCPUs (AMD EPYC)."]}}